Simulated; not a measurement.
{"formula": "Au5Al", "space_group": "C2/m", "property": "Bader charges", "method": {"name": "r²SCAN, with Bader's analysis of the density", "program": "our DFT code", "known_error": "In our tests on over 100 crystals, our DFT code's and VASP's mean charges of an element differed by 0.01 e in the median, and by about 0.3 e at most, in perchlorates, where our DFT code's match a calculation with all the electrons."}, "notes": ["Sites are numbered by element in the order of the structure's list, and are given only where an element's atoms differ by 0.05 e or more.", "A Bader charge is not an oxidation state: in a salt it's usually smaller, and in an alloy it also counts how the atoms share the space.", "Our own script averages the atoms' charges, and gives any maximum of the density on a bond between two like atoms of a non-metal or metalloid to those atoms.", "Electrons between the atoms, as in an electride, count as an atom's unless the density has a maximum there.", "The values leave out spin–orbit coupling."], "values": {"mean_charges_e": {"Au": -0.41, "Al": 2.04}, "charges_of_unlike_sites_e": {"Au1": -0.02, "Au2": -0.44, "Au3": -0.57}, "mean_basin_volumes_Å3": {"Au": 19.3, "Al": 5.9}}, "structure": {"cell": {"a": 9.952, "b": 3.13, "c": 7.169, "beta": 113.21}, "sites": [["Au", "2a", 0, 0, 0], ["Au", "4i", 0.3252, 0, 0.188], ["Au", "4i", 0.3579, 0, 0.6505], ["Al", "2c", 0, 0, 0.5]], "relaxed_in": "r²SCAN", "starting_structure": "a calculated one from the Alexandria database"}, "ground_state": {"method": "r²SCAN", "program": "our DFT code", "energy_above_hull_meV_per_atom": 35, "magnetic_order": "none"}, "notes_on_the_results": {"notes": ["The remaining notes are on the crystal's structure and ground state.", "The crystal's relaxation began in space group Cm with 6 atoms in the primitive cell, and ended within 0.03 Å of the higher symmetry of space group C2/m."]}, "run_times": {"this_property": ["Our DFT code, r²SCAN single point with Bader charges (6 atoms, 972 k-points): 28 s on 4 vCPUs (AMD EPYC)."]}}